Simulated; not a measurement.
{"formula": "Sr8MgIn2", "space_group": "Immm", "property": "plasma frequency and Fermi velocity", "method": {"name": "r²SCAN", "program": "The DFT code and BoltzTraP2 26.3.1", "known_error": "In our tests on 28 metals, its plasma frequencies missed the measured ones by 13% in the median and were mostly too high, most of all in the magnets Fe and FeSn, at 1.7 and 2.6 times the measured."}, "notes": ["BoltzTraP2 interpolated the bands from 221 irreducible k-points. The sums over the Fermi surface are at 300 K, without spin–orbit coupling. The plasma frequency is Drude's, unscreened. All electrons are taken to have one mean free path λ, which isn't calculated. Correlations that make electrons heavier are left out.", "These are the figures of the magnetic order that is given, and can change much with that order."], "caution": "The crystal's structure or ground state is in some doubt; see the notes after the results.", "values": {"plasma_frequency_eV": 1.87, "rms_fermi_velocity_1e5_m_per_s": 3.43, "resistivity_times_mean_free_path_1e-16_ohm_m2": 52.4, "lowest_plasma_frequency_eV": 1.73, "highest_plasma_frequency_eV": 1.93, "resistivity_times_mean_free_path_along_best_axis_1e-16_ohm_m2": 49.6, "resistivity_times_mean_free_path_along_worst_axis_1e-16_ohm_m2": 57.9, "spin_polarisation_of_current_percent": -10}, "structure": {"cell": {"a": 5.764, "b": 9.74, "c": 16.409}, "sites": [["Sr", "4g", 0, 0.3226, 0], ["Sr", "4i", 0, 0, 0.1395], ["Sr", "8l", 0, 0.2103, 0.3395], ["Mg", "2b", 0, 0.5, 0.5], ["In", "4j", 0.5, 0, 0.3029]], "relaxed_in": "r²SCAN", "starting_structure": "a calculated one from the Alexandria database"}, "ground_state": {"method": "r²SCAN", "program": "dft", "energy_above_hull_meV_per_atom": 72, "magnetic_order": "ferromagnetic"}, "notes_on_the_results": {"notes": ["The plasma frequency is 1.93 eV along a, 1.93 along c and 1.73 along b, with a root mean square of 1.87.", "The resistivity times λ is 49.6 × 10⁻¹⁶ Ω m² along a, 50.3 along c and 57.9 along b, with a harmonic mean of 52.4.", "The mean plasma frequency is 1.26 eV for the majority spin and 1.38 eV for the minority spin, which add in squares. In these sums the two spins have 0.26 and 0.22 states per eV and atom, with root-mean-square velocities of 3.14 and 3.75 × 10⁵ m/s. With one relaxation time, the current's spin polarisation is 10%, in favour of the minority spin.", "The remaining notes are on the crystal's structure and ground state.", "DFT often gives a metal weak moments that the real one lacks, so this one's may not be real."]}, "run_times": {"this_property": ["r²SCAN single point with band energies, 5 runs (11 atoms, 225 k-points, spin-polarised): from 44 s (bands at 42 k-points) to 97 s (bands at 320 k-points) on 16 vCPUs (AMD EPYC), summing to 5.2 min.", "BoltzTraP2, band interpolation and Boltzmann transport, 3 runs (11 atoms, 16 bands): from 3 s (42 irreducible k-points) to 4 s (221 irreducible k-points) on 4 vCPUs (AMD EPYC), summing to 11 s.", "Together these used 85 vCPU-minutes."]}}